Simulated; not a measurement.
{"formula": "BiAuTe2", "space_group": "R-3m", "property": "refractive index and optical absorption", "method": {"name": "r²SCAN with spin–orbit coupling, by independent particles, with the shift that would give HSE06's gap without the coupling, and without excitons, local fields or phonons", "program": "dft", "known_error": "In our tests it missed 15 measured gaps of compounds of Tl, Pb or Bi by 0.4 eV on average, mostly too low, and eight refractive indices were 4% too high."}, "notes": ["Each transition is smeared by 0.1 eV, which limits how well an onset is placed.", "The remaining notes are on the crystal's structure and ground state.", "The ground state's two gaps alone don't show whether spin–orbit coupling has inverted the bands.", "Without spin–orbit coupling, the gap in r²SCAN+rVV10 of a compound of Pb, Bi or Po can be far wider than the real one, as it is in PbTe and Bi₂Te₃.", "With spin–orbit coupling a gap in r²SCAN+rVV10 is usually too narrow, unless the bands are inverted, so it needn't be nearer the real one than the gap without."], "structure": {"cell": {"a": 4.568, "c": 25.364}, "sites": [["Bi", "3a", 0, 0, 0], ["Au", "3b", 0, 0, 0.5], ["Te", "6c", 0, 0, 0.3995]], "relaxed_in": "r²SCAN+rVV10", "starting_structure": "a calculated one from the Alexandria database"}, "values": {"refractive_index_at_long_wavelengths": 3.86, "electronic_permittivity": 14.9, "refractive_index_at_589_nm": 4.73, "refractive_index_at_589_nm_by_polarisation": {"across c": 4.25, "along c": 5.72}, "birefringence_at_long_wavelengths": 0.083, "birefringence_at_589_nm": 1.473, "abbe_number": null, "onset_of_direct_absorption_at_1_per_μm_eV": 0.87, "onset_above_band_gap_eV": 0.26, "onset_of_direct_absorption_at_10_per_μm_eV": 1.38, "direct_absorption_at_589_nm_per_μm": 45, "efficiency_of_an_ideal_solar_cell_0.5_μm_thick_by_direct_absorption_percent": 16.5}, "ground_state": {"method": "r²SCAN+rVV10", "program": "dft", "energy_above_hull_meV_per_atom": 196, "magnetic_order": "none"}, "notes_on_the_results": {"notes": ["Every transition is moved up by 0.29 eV, which without the coupling would make the least direct gap 1.68 eV, as in HSE06. The coupling narrows r²SCAN's least direct gap by 0.93 eV, to 0.47 eV, which the shift makes 0.75 eV. It narrows r²SCAN's band gap by 0.71 eV, and the same change turns the 1.33 eV in HSE06 into 0.61 eV.", "Some polarisation reaches 1 per μm at 0.82 eV, and at 1.24 eV all of them do, a spread of 0.42 eV. By axis, it is first reached at 0.82 eV across c and 1.24 eV along c.", "Up to 8 eV, the mean ε₂, smoothed by 0.1 eV, has peaks of 23 at 2.2 eV, 19 at 3.3 eV and 4.1 at 7.2 eV.", "Light of 589 nm lies above the direct gap, so the index there is the real part of a complex one, which we haven't tested and which can change fast with the wavelength. The mean index doesn't rise from 656 nm to 486, where it is 4.55 and 2.77, so it has no Abbe number.", "Sunlight (AM1.5G) offers 61.8 mA/cm² above the band gap of 0.61 eV, of which a film 500 nm thick on a mirror, with no reflection at its front, absorbs 53.1 by direct transitions. With only the radiative loss of a perfect absorber with that gap, a film's efficiency would be 16.5%.", "Without the coupling, by the same functional and shift, absorption would reach 1 per μm at 1.69 eV, which is 0.36 eV above its band gap of 1.33 eV; the spread between polarisations would be 0.43 eV; at 589 nm the absorption would be 21 per μm and the index 4.89; a film's efficiency would be 21.0%.", "The remaining notes are on the crystal's structure and ground state.", "Another structure of this formula, one built by analogy in space group R-3m too but with its atoms arranged differently, lies 98 meV per atom below the crystal."]}, "run_times": {"this_property": ["r²SCAN single point, 2 runs (4 atoms): 5 s (64 k-points) and 8 s (256 k-points) on 4 vCPUs (Intel Xeon).", "r²SCAN single point with band energies, 2 runs (4 atoms, 64 k-points): 9 s (bands at 50 k-points) and 10 s (bands at 60 k-points) on 4 vCPUs (Intel Xeon).", "HSE06 single point with band energies (4 atoms, 108 k-points, bands at 6 k-points): 19 s on 16 vCPUs (Intel Xeon).", "r²SCAN+SOC single point with band energies (4 atoms, 64 k-points, with a search for the band edges over many further k-points): 6 s on 16 vCPUs (Intel Xeon).", "r²SCAN+SOC single point with independent-particle optics (4 atoms, 196 k-points, 12,544-point k-mesh for the optics, 120 bands): 4.8 min on 16 vCPUs (Intel Xeon).", "r²SCAN single point with independent-particle optics (4 atoms, 196 k-points, 12,544-point k-mesh for the optics, 60 bands): 42 s on 16 vCPUs (Intel Xeon).", "r²SCAN single point with independent-particle optics (4 atoms, 108 k-points, 60 bands, k·p interpolation between the k-points): 21 s on 4 vCPUs (Intel Xeon).", "Together these used 99 vCPU-minutes."]}}